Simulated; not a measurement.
{"formula": "W2N", "space_group": "P6_3/mmc", "property": "surface energy and work function", "of": {"face": "(1 0 -1 0)", "termination": "W2N, with W2N at 0.82 Å beneath it as cut"}, "method": {"name": "r²SCAN on a slab", "program": "dft", "known_error": "In our r²SCAN tests, work functions were 0.2 eV too low on average and up to 0.7 (37 faces of 16 crystals), and five elements' mean surface energies within 21% of measurement; compounds' are untested."}, "notes": ["The surface stress is rough: in our test on one face of a metal, it went from 0.8 to 1.9 N/m with the mesh and the thickness.", "The cut breaks 34.0 W–W (2.84 to 2.85 Å) and 13.6 W–N (2.18 Å) bonds per nm², for the two new faces together.", "The slab is bare and stoichiometric. A learned potential (PET-OMat) chose its cut and starting positions, from which r²SCAN relaxed it. A reconstruction may have been missed, and no other thickness was tried.", "The values leave out spin–orbit coupling."], "structure": {"cell": {"a": 2.85, "c": 10.33}, "sites": [["W", "4f", "1/3", "2/3", 0.6118], ["N", "2c", "1/3", "2/3", 0.25]], "relaxed_in": "r²SCAN", "starting_structure": "a calculated one from the Alexandria database", "slab": {"atoms": 30, "thickness_A": 12.3, "surface_cell": {"a": 2.85, "b": 10.33, "gamma": 90.0}}}, "values": {"surface_energy_J_per_m2": 3.04, "work_function_eV": 4.88, "tensile_surface_stress_averaged_over_directions_N_per_m": 3.5, "outer_atoms_move_out_from_slab_middle_A": {"W": -0.15, "N": -0.13}}, "ground_state": {"method": "r²SCAN", "program": "dft", "energy_above_hull_meV_per_atom": 72, "magnetic_order": "none"}, "run_times": {"this_property": ["The learned potential PET-OMat, first guess at the structure, which DFT may not use (6 atoms): 10 s on 4 vCPUs (AMD EPYC).", "The learned potential PET-OMat, screening and relaxations of candidate slabs, 3 runs (at most 112 atoms): from 46 s (1 face) to 3.4 min (13 faces) on 16 vCPUs (AMD EPYC), summing to 5.1 min.", "r²SCAN relaxation in a fixed cell, 3 runs (cell with vacuum): from 83 s (30 atoms, 52 k-points, 6 steps) to 6.3 min (24 atoms, 104 k-points, 7 steps) on 16 vCPUs, summing to 12 min.", "r²SCAN single point, 4 runs: from 9 s (12 atoms, 1,463 k-points) to 1.7 min (24 atoms, 209 k-points, cell with vacuum) on 16 vCPUs, summing to 3.2 min.", "r²SCAN single point, 2 runs (6 atoms, 3,078 k-points): 43 to 61 s each on 4 vCPUs (AMD EPYC).", "Together these used 5.6 vCPU-hours.", "These runs were for 3 cuts of its faces together."]}}